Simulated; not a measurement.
{"formula": "Pt6Zn2B", "space_group": "Fm-3m", "property": "optical response and colour of a metal", "method": {"name": "r²SCAN", "program": "dft", "known_error": "In our tests on 21 metals, its reflectance near 633 nm missed the measured one by 4 percentage points in the median, but by 19 to 28 in copper, TiN and AuAl₂, and in an earlier test by 38 in VN."}, "notes": ["The spectrum is that of independent particles, without local fields or spin–orbit coupling. The free electrons' damping isn't calculated, but taken as 0.1 eV. The transitions between bands are smeared by 0.1 eV, and their lifetimes, which would smooth peaks and dips, are left out.", "A reflectance is a flat surface's at normal incidence, and the colour is that of its mirror reflection in daylight. They and ε are means over polarisations. The film is free-standing and has that mean ε, and the sunlight is AM1.5G. The sphere is far smaller than the wavelength, and a value for a range is a mean over photon energy.", "The lowest plasmon is taken as the first energy at which ε₁ rises through zero with an ε₂ under 2, or under 5 if that zero is sharp. The strongest peak of energy loss can lie far higher. Over 8 eV ε₁ often grazes zero, so the plasmon can be many eV wide, and another zero could have counted. Its energy hasn't been tested against measurement."], "structure": {"cell": {"a": 8.02}, "sites": [["Pt", "24e", 0.2573, 0, 0], ["Zn", "8c", 0.25, 0.25, 0.25], ["B", "4a", 0, 0, 0]], "relaxed_in": "r²SCAN", "starting_structure": "a calculated one from the Alexandria database"}, "values": {"unscreened_plasma_energy_of_free_electrons_eV": 3.8, "lowest_plasmon_eV": 23.67, "interband_onset_eV": null, "reflectance_percent": {"450 nm": 62, "550 nm": 67, "633 nm": 71, "650 nm": 70}, "permittivity_at_633_nm": {"ε1": -15, "ε2": 36}, "interband_ε2": {"0.5 eV": 29, "0.75 eV": 28, "1 eV": 23, "1.25 eV": 39, "1.5 eV": 52, "2 eV": 33, "3 eV": 11, "5 eV": 7.2}, "plasmonic_quality_−ε1/ε2_at_633_nm": 0.43, "colour_CIELAB": {"L*": 85, "a*": 3, "b*": 4, "C*": 5}, "sunlight_absorbed_by_an_opaque_piece_percent": 37, "daylight_through_a_10_nm_film_percent": 17, "absorption_of_a_small_sphere_in_water_um2_per_um3": {"400 to 700 nm": 14, "700 to 1350 nm": 2.5}, "mean_interband_ε2_from_800_to_2500_nm": 33}, "ground_state": {"method": "r²SCAN", "program": "dft", "energy_above_hull_meV_per_atom": 0, "magnetic_order": "none"}, "notes_on_the_results": {"notes": ["The mean ε₁ first rises through zero at 0.65 eV, but with an ε₂ of 32 that is too damped to count as a plasmon. The lowest zero that is sharp, or has little loss, is the plasmon at 23.67 eV.", "Up to 8 eV, the mean ε₂ of the transitions between bands has a local peak of 56 at 1.6 eV. It is already over 1 at 0.3 eV, the lowest energy that is looked at, so no onset is given. A clear window, in which it stays under 1 just above the plasmon, is looked for only where the plasmon lies under 5 eV.", "The absorption of a small sphere of it in water has no strong, clear peak between 0.5 and 5 eV, but rises to 55 μm² per μm³ by 5 eV. The sphere's plasmon needs ε₁ near −3.5 and a small ε₂."]}, "run_times": {"this_property": ["r²SCAN single point with independent-particle optics (9 atoms, 8×8×8 k-mesh, 71 empty bands, k·p interpolation between the k-points): 4.3 min on 4 vCPUs (AMD EPYC)."]}}